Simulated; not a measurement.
{"formula": "Ba2CuTeO6", "space_group": "C2/m", "property": "relaxed structure and ground state", "method": {"name": "AM05", "program": "VASP 6.6.1", "in_general": "The crystal is relaxed with density functional theory in VASP, a plane-wave PAW code, using AM05, a GGA functional, with spin. DFT starts from a learned potential's guess (PET-MAD or PET-OMat) where that lies near the starting structure, and from the starting structure too where the guess goes far. A few collinear magnetic orders are tried wherever a moment survives, and the relaxation keeps the starting symmetry unless such an order lowers it. All this is at 0 K, for perfectly ordered crystals, without zero-point energy, spin–orbit coupling, a Hubbard U or long-range dispersion forces. VASP gives the energies, forces and stresses, and our own optimiser moves the atoms and the cell, with the stress corrected for the finite cutoff."}, "values": {"volume_Å3_per_atom": 14.3, "density_g_per_cm3": 6.52, "band_gap_eV": 0.61, "least_direct_gap_eV": 0.66, "magnetic_order": "antiferromagnetic", "net_spin_moment_μB_per_formula_unit": 0.0, "largest_atomic_spin_moment_μB": 0.5}, "structure": {"cell": {"a": 10.368, "b": 5.676, "c": 10.179, "beta": 107.29}, "sites": [["Ba", "4i", 0.1311, 0, 0.382], ["Ba", "4i", 0.2835, 0, 0.8555], ["Cu", "4i", 0.4087, 0, 0.2152], ["Te", "2a", 0, 0, 0], ["Te", "2d", 0, 0.5, 0.5], ["O", "4i", 0.1704, 0, 0.1423], ["O", "4i", 0.3589, 0, 0.589], ["O", "8j", 0.0745, 0.245, 0.9062], ["O", "8j", 0.0972, 0.2693, 0.6351]], "relaxed_in": "AM05", "starting_structure": "a calculated one from the Open Quantum Materials Database", "before_relaxation": {"space_group": "C2/m", "cell": {"a": 10.242, "b": 5.714, "c": 10.159, "beta": 108.12}, "sites": [["Ba", "4i", 0.1287, 0, 0.3735], ["Ba", "4i", 0.2848, 0, 0.8555], ["Cu", "4i", 0.4066, 0, 0.2169], ["Te", "2a", 0, 0, 0], ["Te", "2d", 0, 0.5, 0.5], ["O", "4i", 0.1859, 0, 0.1251], ["O", "4i", 0.3626, 0, 0.5949], ["O", "8j", 0.0502, 0.2431, 0.8876], ["O", "8j", 0.1046, 0.2678, 0.6326]]}}, "notes_on_the_results": {"notes": ["Relaxed Ba₂CuTeO₆: space group C2/m, 20 atoms in the primitive cell, 14.30 Å³ per atom, 6.52 g/cm³", "Neighbours: Ba1 has 10 O at 2.59 to 3.16 Å [2 more O at 3.37 Å]. Ba2 has 11 O at 2.75 to 3.25 Å [1 more O at 3.45 Å]. Cu has 6 O (4 at 1.94 to 2.02 and 2 at 2.36 to 2.63 Å). Te1 and Te2 have 6 O at 1.92 to 1.97 Å [TeO₆ octahedron, angles 84 to 96°]. O1 has 1 Te at 1.92 Å, 1 Cu at 2.36 Å and 3 Ba (1 at 2.59 and 2 at 2.88 Å). O2 has 1 Te at 1.94 Å, 1 Cu at 2.63 Å and 4 Ba (1 at 2.66, 2 at 2.85 and 1 at 3.04 Å). O3 has 1 Cu at 1.94 Å, 1 Te at 1.97 Å (Cu–O–Te 163°) and 3 Ba (1 at 2.75, 1 at 2.83 and 1 at 3.25 Å). O4 has 1 Te at 1.95 Å, 1 Cu at 2.02 Å (Te–O–Cu 88°) and 4 Ba at 2.78 to 3.16 Å. The shortest Cu–Te distance is 2.77 Å, Ba–Cu 3.42 Å, Ba–Te 3.51 Å and Ba–Ba 3.99 Å.", "DFT ends in this structure both from the starting structure and from a learned potential's guess.", "Elemental O couldn't be calculated in AM05, so there is no formation energy.", "Magnetism: antiferromagnetic, with no net moment. Spins are opposed in all of the Cu–Cu pairs at 5.26 Å and in half at 5.43 Å. The moments within atomic spheres, whose radii are about 0.4 of each atom's shortest bond and so grow with it, are Cu ±0.50, O3 ±0.04, O4 ±0.09 μB.", "This is the lowest state found from 13 collinear starts. On the structure relaxed from parallel spins, rougher runs with fewer k-points give the states these energies in meV per Cu, by the share of Cu–Cu pairs that are opposed: this order (all at 5.20 Å, half at 5.47 Å and all at 5.54 Å), −34; none at 5.20 Å, half at 5.47 Å and all at 5.54 Å, −29; all at 5.20 Å, half at 5.47 Å and none at 5.54 Å, −24; none at 5.20 Å, half at 5.47 Å and none at 5.54 Å, −19.8; parallel, 0. With each relaxed and with the full k-points, this state lies 38 meV per Cu below parallel spins. The list leaves out further states, from −15.1 up. In the list, the state at 0 is a metal.", "Band gap (AM05): 0.61 eV, indirect. The least direct gap is 0.66 eV. That is in the zone of the magnetic cell, which is twice as large as the crystal's primitive cell and folds its bands."]}, "run_times": {"this_calculation": ["VASP, AM05 single point, 53 runs: from 56 s (20 atoms, 64 k-points, light settings) to 33 min (40 atoms, 84 k-points, spin-polarised) on 32 vCPUs, summing to 5.4 h.", "The learned potential PET-OMat, finite-difference Hessian to precondition DFT's relaxation, 6 runs: from 11 s (20 atoms) to 17 s (40 atoms) on 4 vCPUs, summing to 90 s.", "VASP, AM05 relaxation, 6 runs (spin-polarised): from 3.7 min (20 atoms, 30 k-points, 3 steps) to 63 min (40 atoms, 40 k-points, 6 steps) on 32 vCPUs (AMD EPYC), summing to 3.0 h.", "VASP, AM05 single point with band energies (40 atoms, 40 k-points, bands at 297 k-points, spin-polarised): 2.4 h on 32 vCPUs (AMD EPYC).", "Together these used 347 vCPU-hours."]}}